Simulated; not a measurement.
{"formula": "LiInSnCl6", "space_group": "P-31c", "property": "refractive index and optical absorption", "method": {"name": "r²SCAN+rVV10 by independent particles, moved to HSE06's gap, without excitons, local fields, phonons or spin–orbit coupling", "program": "dft", "known_error": "In our tests on 54 crystals with direct gaps over 1.2 eV, it missed the refractive index measured below the gap by 3% on average, while Abbe numbers were about a quarter too high, and absorption near the edge was often only half the measured."}, "notes": ["The onsets share the error of HSE06's gap. In our tests on 31 oxides and halides of Zn, Cd, Ga, In, Ge, Sn or Sb, HSE06's gap was nearly always narrower than the measured one, by 0.55 eV on average.", "Coordinates of k are in the reciprocal axes of the conventional cell.", "The remaining notes are on the crystal's structure and ground state.", "The gap of a halide in r²SCAN+rVV10 is typically 25 to 35% too narrow, by our tests."], "caution": "Some of these results are doubtful; see the notes after them.", "values": {"refractive_index_at_long_wavelengths": 1.99, "electronic_permittivity": 3.94, "refractive_index_at_589_nm": 2.07, "birefringence_at_long_wavelengths": 0.001, "birefringence_at_589_nm": 0.001, "abbe_number": 16, "onset_of_direct_absorption_at_1_per_μm_eV": 3.41, "onset_above_band_gap_eV": 0.14, "onset_of_direct_absorption_at_10_per_μm_eV": 3.57, "direct_absorption_at_589_nm_per_μm": 0, "efficiency_of_an_ideal_solar_cell_0.5_μm_thick_by_direct_absorption_percent": 1.6}, "structure": {"cell": {"a": 6.501, "c": 12.195}, "sites": [["Li", "2c", "1/3", "2/3", 0.25], ["In", "2d", "2/3", "1/3", 0.25], ["Sn", "2b", 0, 0, 0], ["Cl", "12i", 0.0014, 0.3601, 0.6323]], "relaxed_in": "r²SCAN+rVV10", "starting_structure": "a calculated one from the Alexandria database"}, "ground_state": {"method": "r²SCAN+rVV10", "program": "dft", "energy_above_hull_meV_per_atom": 23, "magnetic_order": "none"}, "notes_on_the_results": {"notes": ["Every transition is moved up by 0.59 eV, which makes the least direct gap 3.41 eV, as in HSE06. The band gap in HSE06 is 3.27 eV, and without phonons nothing is absorbed between the two.", "The transition across r²SCAN+rVV10's least direct gap, at a point near k = (0.35, 0.31, 0.37), is allowed: its Kane energy 2|p|²/m is 1.43 eV, as a mean over polarisations (2.1 across c and 0.00 along c). That is summed over the 2 transitions within about 0.03 eV of the lowest.", "Some polarisation reaches 1 per μm at 3.41 eV, and at 3.55 eV all of them do, a spread of 0.14 eV. By axis, it is first reached at 3.41 eV across c and 3.55 eV along c.", "Up to 10 eV, the mean ε₂, smoothed by 0.1 eV, has peaks of 2.2 at 3.8 eV, 4.9 at 5.1 eV, 5.0 at 7.0 eV and 4.1 at 9.7 eV.", "Spin–orbit coupling, which is left out, narrows the least direct gap by 0.07 eV, and may move the onsets by as much."]}, "run_times": {"this_property": ["HSE06 single point with band energies (18 atoms, 32 k-points, bands at 3 k-points): 56 s on 16 vCPUs (Intel Xeon).", "r²SCAN+rVV10 single point with independent-particle optics (18 atoms, 48 k-points, 154 bands, k·p interpolation between the k-points): 65 s on 4 vCPUs (Intel Xeon).", "r²SCAN+rVV10 single point with independent-particle optics (18 atoms, 48 k-points, 1 k-point for the optics, 36 empty bands): 40 s on 4 vCPUs (Intel Xeon).", "Together these used 22 vCPU-minutes."]}}